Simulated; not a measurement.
{"material": "amorphous SiO₂/largely crystalline HfO₂ with an oxide layer of 50% Ba and 50% Tl, at 10.9×10¹⁴ cations/cm²", "family": "thinner and thicker dipole layers between amorphous silica and largely crystalline hafnia", "design": {"dopant": "Tl", "codopant": "Ba", "share": 50, "cations": 12}, "added_cations_1e14_per_cm2": {"Ba": 5.44, "Tl": 5.44}, "method": "Learned potentials made this structure. NEP89 quenched the two films, and PET-MAD relaxed them, and then, with every mass set to 25 u, melted the middle of the stack at 5000 K, held it at 3200 K for 4.5 ps, cooled it to 1400 K in 9 ps and then to 100 K, and relaxed it. r²SCAN at 500 eV (PAW, Γ point, dipole correction) then relaxed it for up to 12 steps, towards 0.12 eV/Å. Atoms tagged 0 stayed where the potentials put them, and those tagged 2 moved as one body. The undoped stacks' and crystalline oxides' values were calculated beforehand in the DFT code, with the same PAW files. A threshold shift is the vacuum step of a blank, which is the same stack with a layer of HfO₂, less this stack's. The blank's layer has as many cations as this one. What HSE06 adds to the blank is taken from a blank with eight. No cell was tested for whether bonds still join the silica to the hafnia.", "check_against_measurements": "At this dose the method failed its check. With La, Al and Y, mean shifts from the blank were 0.37 V off, where predicting no shift gives 0.29, though the three came out in the measured order. From the stack with no layer, which wasn't the check's zero, they were 0.20 V off. The measured values were interpolated or scaled from other doses, and the other elements and quantities are unchecked at this one. No measured shift was compared for Ba. No measured shift was compared for Tl.", "limits": "There is no silicon channel, gate metal or fixed charge, and the layer was put at the interface by hand. The potentials have no explicit long-range electrostatics. PET-MAD's energies favour large dipoles more than r²SCAN's do, so it probably exaggerates differences between layers. The slab's free faces can set its gap. The melt's height is fixed by an assumed volume for each oxide, which the added thickness mostly repeats.", "note": "This is one small glass. Its step scatters from glass to glass by 0.6 to 1.2 V, depending on the layer, so only the mean of many is a prediction. A state's shares are as the DFT code divides it among the atoms, and another division would give other shares.", "zero_of_the_shifts": "The blank only adds HfO₂ to HfO₂, which should shift nothing, yet its vacuum step lies 0.41 ± 0.05 V from that of the stack with no layer, for an unknown cause. So the zero of these shifts is unsure by about that much, and those from the blank were mostly more negative than the measured ones.", "threshold_shift_of_all_cells_V": {"mean": -1.543, "standard_error": 0.081, "cells": 124, "mean_from_the_stack_with_no_layer": -1.138}, "r2SCAN": {"vacuum_step_hafnia_less_silica_eV": -1.197, "slab_gap_eV": 3.616, "highest_filled_state_shares": {"O": 0.67, "Si": 0.02, "Hf": 0.01, "Tl": 0.28, "Ba": 0.02}, "lowest_empty_state_shares": {"O": 0.4, "Si": 0.01, "Hf": 0.13, "Tl": 0.37, "Ba": 0.09}, "threshold_shift_V": 0.085, "largest_force_left_eV_per_angstrom": 0.083, "dopants": {"Ba": {"effective_coordination_number": 5.19, "oxygen_bond_angstrom": 2.672, "share_of_its_oxygens_on_Si": 0.62, "share_of_its_oxygens_on_Hf": 0.54}, "Tl": {"effective_coordination_number": 5.17, "oxygen_bond_angstrom": 2.756, "share_of_its_oxygens_on_Si": 0.96, "share_of_its_oxygens_on_Hf": 0.18}}, "Si_O_Si_bridges": 39, "oxygens_on_one_Si": 19, "O_O_bonds": 0}, "structure_from_the_learned_potentials": {"cell_angstrom": [10.5, 10.5, 31.0], "elements": "O O O Si O Si Si Si O O O O O O Si O Si Si O O O O O O Si O Si O O Si Si Si O Si O O O Si Si O O O O O O O O Si O O O Si O Si O O O O O O Si O Si O Si O Si O Si O Si O O O O O O O Hf O O O O O O Hf Hf Hf O Hf O Hf O O Hf O O O O O O O O O O Hf O O Hf O O O O Hf O Hf Hf O O O O Hf O Hf O O Hf O O O Hf Hf O O Hf Hf Hf Hf O Hf Hf O O Hf Tl Tl O O O O Ba O O Ba Tl O Ba O Tl Ba Ba Tl O Tl Ba", "tags": "101000111111111001111000110001010101111100111011101011100000001001110000112112112122122211111222121211211222112211112222212112211111212222212221111111111111111111111", "positions_angstrom": [[6.44, 7.07, 11.545], [4.009, 0.845, 5.835], [9.839, 1.168, 10.679], [4.506, 9.771, 5.95], [3.148, 3.468, 6.303], [2.521, 4.906, 6.899], [3.301, 4.971, 9.874], [8.556, 1.786, 9.825], [7.22, 9.349, 15.953], [8.386, 6.534, 9.288], [1.663, 3.554, 17.327], [4.613, 6.33, 17.232], [1.978, 5.35, 10.726], [9.892, 3.177, 12.929], [7.844, 0.278, 16.475], [4.399, 2.02, 8.195], [7.486, 9.611, 6.142], [3.949, 1.918, 9.788], [10.264, 8.83, 13.704], [2.803, 0.896, 10.176], [1.885, 7.631, 12.335], [7.993, 0.663, 6.0], [10.472, 0.589, 6.385], [8.596, 8.468, 5.727], [6.126, 0.313, 10.984], [6.629, 5.028, 9.78], [9.773, 7.464, 6.283], [3.448, 8.718, 5.239], [9.188, 4.302, 8.413], [10.285, 10.138, 10.318], [3.411, 1.947, 6.898], [9.51, 4.708, 12.704], [0.634, 7.739, 5.394], [1.082, 6.428, 11.535], [2.069, 1.305, 7.556], [0.835, 9.836, 11.508], [2.218, 9.877, 13.831], [3.749, 7.28, 16.188], [8.311, 4.854, 9.736], [5.223, 1.656, 10.785], [2.666, 6.396, 6.191], [0.243, 10.16, 8.78], [9.143, 8.968, 10.192], [3.52, 3.427, 10.244], [0.372, 5.674, 12.772], [9.349, 5.873, 6.21], [5.543, 9.708, 9.929], [1.17, 9.043, 12.96], [0.307, 7.13, 10.316], [8.902, 1.745, 8.279], [7.509, 0.663, 10.251], [9.834, 4.478, 6.924], [4.392, 5.93, 10.547], [0.51, 2.986, 18.304], [8.051, 3.194, 10.298], [1.863, 9.152, 7.079], [10.144, 7.732, 7.86], [6.03, 9.548, 5.369], [9.42, 3.087, 6.119], [0.948, 4.583, 7.073], [9.185, 1.55, 6.678], [3.348, 5.159, 8.256], [5.921, 6.459, 10.188], [7.209, 9.273, 7.704], [2.166, 7.961, 5.965], [4.548, 3.708, 18.289], [9.562, 7.579, 9.384], [9.054, 5.147, 11.184], [1.078, 0.036, 7.44], [4.611, 9.432, 7.548], [5.838, 8.989, 8.502], [5.655, 7.423, 8.891], [0.167, 1.406, 18.284], [0.612, 6.028, 20.046], [1.711, 4.307, 25.709], [6.045, 2.522, 20.111], [8.471, 9.013, 20.285], [4.15, 0.798, 25.758], [9.346, 0.536, 19.675], [8.574, 6.236, 20.289], [1.746, 2.56, 23.752], [9.977, 7.82, 17.915], [1.71, 0.807, 25.705], [6.963, 7.801, 25.709], [0.439, 9.614, 19.964], [5.588, 4.301, 24.235], [0.34, 4.304, 24.233], [8.256, 6.05, 25.333], [8.812, 2.546, 20.103], [7.382, 2.516, 21.645], [3.222, 10.165, 20.518], [1.946, 6.086, 21.571], [5.846, 5.686, 20.019], [4.153, 4.3, 25.759], [5.587, 0.799, 24.236], [9.401, 0.803, 25.761], [0.428, 7.797, 22.031], [1.748, 9.552, 23.751], [8.406, 5.276, 13.73], [9.404, 4.302, 25.759], [8.116, 0.346, 18.137], [2.936, 7.758, 21.491], [9.719, 2.555, 23.943], [6.782, 1.441, 16.053], [5.812, 4.21, 22.116], [8.254, 9.55, 25.334], [9.724, 9.555, 23.945], [4.471, 2.55, 23.946], [7.066, 9.563, 21.566], [0.489, 4.314, 22.099], [6.998, 6.052, 23.75], [9.722, 6.052, 23.94], [8.326, 4.289, 21.865], [4.549, 4.166, 20.379], [6.205, 7.763, 22.022], [9.743, 4.47, 20.384], [8.253, 2.552, 25.336], [4.473, 9.549, 23.943], [6.999, 9.546, 23.752], [6.962, 4.304, 25.706], [1.712, 7.8, 25.703], [4.76, 0.864, 20.443], [1.749, 6.048, 23.747], [9.99, 7.733, 19.848], [0.947, 3.235, 19.891], [4.473, 6.05, 23.943], [0.337, 0.805, 24.236], [5.76, 0.785, 22.138], [3.421, 2.354, 20.536], [3.091, 4.425, 21.883], [1.696, 9.466, 21.583], [1.818, 2.732, 21.655], [9.404, 7.8, 25.756], [5.967, 9.883, 19.917], [0.34, 7.801, 24.231], [5.591, 7.799, 24.236], [3.004, 6.049, 25.331], [3.003, 2.551, 25.334], [4.153, 7.799, 25.76], [7.011, 5.902, 21.58], [3.004, 9.548, 25.333], [6.996, 2.55, 23.753], [6.96, 0.8, 25.706], [3.146, 4.92, 17.716], [1.849, 2.043, 12.281], [10.363, 5.731, 16.118], [3.407, 8.719, 16.842], [9.279, 0.532, 15.775], [6.317, 10.406, 12.512], [3.098, 5.534, 19.592], [8.733, 1.092, 13.434], [4.528, 7.487, 14.778], [2.434, 6.239, 16.141], [4.771, 10.088, 14.75], [2.95, 8.94, 9.942], [9.747, 4.059, 18.241], [7.105, 3.281, 17.737], [8.337, 0.685, 21.599], [3.686, 5.753, 13.425], [4.403, 7.912, 19.378], [7.822, 7.734, 13.432], [7.456, 7.66, 17.606], [0.925, 0.891, 22.04], [6.401, 4.002, 12.215], [0.788, 9.626, 16.408]]}, "structure_after_r2SCAN": {"cell_angstrom": [10.5, 10.5, 31.0], "elements": "O O O Si O Si Si Si O O O O O O Si O Si Si O O O O O O Si O Si O O Si Si Si O Si O O O Si Si O O O O O O O O Si O O O Si O Si O O O O O O Si O Si O Si O Si O Si O Si O O O O O O O Hf O O O O O O Hf Hf Hf O Hf O Hf O O Hf O O O O O O O O O O Hf O O Hf O O O O Hf O Hf Hf O O O O Hf O Hf O O Hf O O O Hf Hf O O Hf Hf Hf Hf O Hf Hf O O Hf Tl Tl O O O O Ba O O Ba Tl O Ba O Tl Ba Ba Tl O Tl Ba", "tags": "101000111111111001111000110001010101111100111011101011100000001001110000112112112122122211111222121211211222112211112222212112211111212222212221111111111111111111111", "positions_angstrom": [[6.422, 6.993, 11.528], [4.009, 0.845, 5.835], [9.857, 1.163, 10.67], [4.506, 9.771, 5.95], [3.148, 3.468, 6.303], [2.521, 4.906, 6.899], [3.284, 4.944, 9.86], [8.571, 1.787, 9.826], [6.968, 9.193, 16.2], [8.354, 6.532, 9.255], [1.824, 3.634, 16.937], [4.801, 6.436, 16.891], [1.941, 5.316, 10.668], [9.748, 3.2, 12.936], [7.772, 0.1, 16.385], [4.399, 2.02, 8.195], [7.486, 9.611, 6.142], [3.949, 1.904, 9.782], [10.263, 8.638, 13.605], [2.822, 0.859, 10.166], [1.914, 7.571, 12.277], [7.993, 0.663, 6.0], [10.472, 0.589, 6.385], [8.596, 8.468, 5.727], [6.126, 0.315, 10.967], [6.601, 4.999, 9.717], [9.773, 7.464, 6.283], [3.448, 8.718, 5.239], [9.188, 4.302, 8.413], [10.269, 10.119, 10.304], [3.411, 1.947, 6.898], [9.437, 4.744, 12.699], [0.634, 7.739, 5.394], [1.065, 6.39, 11.501], [2.069, 1.305, 7.556], [0.824, 9.784, 11.467], [2.173, 9.845, 13.755], [3.94, 7.382, 15.85], [8.283, 4.855, 9.712], [5.23, 1.661, 10.779], [2.666, 6.396, 6.191], [0.243, 10.16, 8.78], [9.112, 8.966, 10.163], [3.501, 3.404, 10.243], [0.365, 5.606, 12.72], [9.349, 5.873, 6.21], [5.549, 9.72, 9.916], [1.154, 8.959, 12.899], [0.262, 7.104, 10.312], [8.902, 1.745, 8.279], [7.528, 0.671, 10.281], [9.834, 4.478, 6.924], [4.37, 5.914, 10.513], [0.651, 3.095, 17.907], [8.055, 3.195, 10.284], [1.863, 9.152, 7.079], [10.144, 7.732, 7.86], [6.03, 9.548, 5.369], [9.42, 3.087, 6.119], [0.948, 4.583, 7.073], [9.185, 1.55, 6.678], [3.348, 5.159, 8.256], [5.902, 6.424, 10.155], [7.209, 9.273, 7.704], [2.166, 7.961, 5.965], [4.698, 3.79, 17.881], [9.535, 7.571, 9.372], [8.951, 5.179, 11.193], [1.078, 0.036, 7.44], [4.611, 9.432, 7.548], [5.838, 8.989, 8.502], [5.655, 7.423, 8.891], [0.271, 1.522, 17.885], [0.734, 6.16, 19.646], [1.849, 4.439, 25.306], [6.188, 2.667, 19.713], [8.648, 9.181, 19.981], [4.288, 0.93, 25.356], [9.508, 0.665, 19.384], [8.677, 6.379, 19.878], [1.884, 2.692, 23.349], [10.009, 7.907, 17.552], [1.848, 0.939, 25.302], [7.101, 7.934, 25.306], [0.618, 9.71, 19.528], [5.726, 4.433, 23.832], [0.477, 4.436, 23.83], [8.394, 6.182, 24.93], [8.97, 2.68, 19.76], [7.515, 2.669, 21.254], [3.369, 10.31, 20.133], [2.075, 6.212, 21.161], [5.975, 5.818, 19.621], [4.291, 4.432, 25.356], [5.725, 0.931, 23.834], [9.538, 0.935, 25.358], [0.574, 7.927, 21.643], [1.886, 9.684, 23.348], [8.399, 5.369, 13.766], [9.541, 4.434, 25.356], [8.167, 0.552, 17.945], [3.065, 7.882, 21.067], [9.857, 2.687, 23.54], [6.812, 1.29, 15.772], [5.942, 4.345, 21.716], [8.392, 9.682, 24.932], [9.862, 9.687, 23.542], [4.609, 2.682, 23.543], [7.183, 9.708, 21.18], [0.622, 4.443, 21.692], [7.136, 6.184, 23.347], [9.86, 6.184, 23.537], [8.456, 4.445, 21.464], [4.684, 4.289, 19.982], [6.33, 7.898, 21.622], [9.871, 4.606, 19.977], [8.391, 2.684, 24.933], [4.61, 9.681, 23.54], [7.137, 9.678, 23.349], [7.1, 4.436, 25.303], [1.85, 7.933, 25.3], [4.911, 1.002, 20.008], [1.886, 6.181, 23.344], [10.095, 7.856, 19.46], [1.086, 3.35, 19.491], [4.611, 6.182, 23.54], [0.474, 0.938, 23.833], [5.858, 0.926, 21.733], [3.564, 2.483, 20.166], [3.225, 4.561, 21.485], [1.84, 9.591, 21.168], [1.954, 2.864, 21.251], [9.542, 7.932, 25.353], [6.109, 10.016, 19.527], [0.477, 7.933, 23.828], [5.729, 7.931, 23.833], [3.141, 6.181, 24.928], [3.14, 2.683, 24.931], [4.29, 7.931, 25.357], [7.134, 6.04, 21.181], [3.142, 9.68, 24.93], [7.134, 2.682, 23.35], [7.097, 0.933, 25.303], [3.314, 5.008, 17.313], [1.757, 2.008, 12.208], [10.58, 5.837, 15.646], [3.512, 8.771, 16.559], [9.156, 0.105, 15.553], [6.312, 10.382, 12.487], [3.22, 5.628, 19.176], [8.653, 1.068, 13.37], [4.742, 7.647, 14.465], [2.673, 6.307, 15.695], [4.734, 10.257, 14.653], [2.937, 8.888, 9.896], [9.885, 4.157, 17.848], [7.289, 3.256, 17.341], [8.447, 0.839, 21.258], [3.842, 5.797, 13.264], [4.594, 8.044, 18.992], [7.69, 7.82, 13.428], [7.652, 7.072, 17.017], [1.028, 1.02, 21.615], [6.41, 3.975, 12.179], [0.896, 9.679, 16.255]]}, "run_times": ["melt and quench of 2 cells with the learned potential PET-MAD, 64 runs (165 atoms): 3,746 to 5,618 s each on 4 vCPUs (AMD EPYC).", "r²SCAN relaxation, 124 runs (165 atoms): 135 to 843 s each on 16 vCPUs (AMD EPYC, Intel Xeon).", "HSE06 single point, 4 runs (165 atoms): 507 to 550 s each on 16 vCPUs (AMD EPYC)."]}